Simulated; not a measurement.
{"formula": "ScZr2Co3", "space_group": "P-3m1", "property": "Bader charges", "method": {"name": "r²SCAN, with Bader's analysis of the density", "program": "our DFT code", "known_error": "In our tests on over 100 crystals, our DFT code's and VASP's mean charges of an element differed by 0.01 e in the median, and by about 0.3 e at most, in perchlorates, where our DFT code's match a calculation with all the electrons."}, "notes": ["Sites are numbered by element in the order of the structure's list, and are given only where an element's atoms differ by 0.05 e or more.", "A Bader charge is not an oxidation state: in a salt it's usually smaller, and in an alloy it also counts how the atoms share the space.", "Our own script averages the atoms' charges, and gives any maximum of the density on a bond between two like atoms of a non-metal or metalloid to those atoms.", "Electrons between the atoms, as in an electride, count as an atom's unless the density has a maximum there.", "The remaining notes are on the crystal's structure and ground state.", "r²SCAN can give a metal moments that are too large, or that the real one lacks, and can choose the wrong order."], "structure": {"cell": {"a": 4.508, "c": 11.044}, "sites": [["Sc", "2d", "1/3", "2/3", 0.1648], ["Zr", "1a", 0, 0, 0], ["Zr", "1b", 0, 0, 0.5], ["Zr", "2d", "1/3", "2/3", 0.6714], ["Co", "2c", 0, 0, 0.2518], ["Co", "2d", "1/3", "2/3", 0.419], ["Co", "2d", "1/3", "2/3", 0.9174]], "relaxed_in": "r²SCAN", "starting_structure": "a calculated one from the Alexandria database"}, "values": {"mean_charges_e": {"Sc": 1.47, "Zr": 1.35, "Co": -1.39}, "charges_of_unlike_sites_e": {"Zr1": 1.32, "Zr2": 1.38, "Zr3": 1.35, "Co1": -1.42, "Co2": -1.33, "Co3": -1.42}, "mean_basin_volumes_Å3": {"Sc": 10.6, "Zr": 14.5, "Co": 19.2}}, "ground_state": {"method": "r²SCAN", "program": "our DFT code", "energy_above_hull_meV_per_atom": 0, "magnetic_order": "ferromagnetic"}, "run_times": {"this_property": ["Our DFT code, r²SCAN single point with Bader charges (12 atoms, 605 k-points, spin-polarised): 40 s on 16 vCPUs (AMD EPYC)."]}}